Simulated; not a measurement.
{"material": "amorphous Si₀.₇Lu₀.₃O₁.₈₅ on 4H-SiC", "family": "amorphous insulators on GaN and silicon carbide", "design": {"channel": "4H-SiC", "host": "Si", "guest": "Lu", "share": 0.3, "nitrogen": 0}, "what": "one periodic stack of amorphous Si₀.₇Lu₀.₃O₁.₈₅ and 4H-SiC(0001), with two interfaces", "formula": "Lu10C120H24O75Si144", "method": "Quenched from the melt with the learned potential PET-MAD, and partly relaxed in r²SCAN with the channel's inner planes held. The barriers use this stack's line-up, HSE06 edges for the channel, and dielectric-dependent PBE0 edges for the vibrating glass. The channel is two mirrored halves, whose backs are capped with hydrogen and face each other across a gap.", "check_against_measurements": {"summary": "Barriers for holes were compared with 18 photoemission values from three groups, mostly of simple oxides on GaN. A change of insulator within one group's values was 0.63 eV off, against 1.03 eV for predicting no change, but among the metal oxides alone it was hardly better than predicting no change. Barriers for electrons failed the same check (1.6 eV off, no better than no change), and oxynitrides, the interface's own dipole and the other properties are unchecked.", "properties": {"barrier for holes": {"bar": "missed, with an error in a change of 0.63 eV, where 0.5 was allowed and predicting no change gives 1.03", "least_change_taken_as_resolved": "0.65 eV"}}, "failed": {"barrier for electrons": "an error in a change of 1.63 eV, against a bar of 0.50 and 1.60 for predicting no change"}}, "known_limit": "Against 12 measured cases on GaN and SiC, ten of this method's conduction edges were within about 0.8 eV, as often high as low. MgO's was about 3 eV too low, and that of an oxide of Al and Ti 1.5 eV too high. So a change in the barrier for electrons between insulators was no better than predicting none.", "caveats": ["By our own rule, a cell is partly crystallised if its cations' strongest Bragg peak is over half a perfect crystal's. Glassy ones have 0.15 to 0.4 of it, and some lie between.", "The hybrid's gaps of these glasses can miss those of real films by about 2 eV either way. Silica's is 9.9 eV against a measured 8.9 (Afanas'ev and Stesmans, 2000), and MgO's barriers on GaN are 2.3 eV for holes and 0.1 for electrons, against a measured 1.2 and 2.8 (Supardan and colleagues, 2019)."], "against_photoemission": "This very pair wasn't compared. In the check's SiO₂ on 4H-SiC, the insulator's conduction edge over the channel's valence edge is 0.13 eV above one group's measured value, and the barrier for holes is 0.88 eV above one group's measured value. This design may miss by another amount.", "quench_ps": 13.8, "partly_crystallised": false, "strongest_bragg_peak_of_the_cations": 0.226, "barriers_ev": {"electrons": 2.375, "holes": 2.424}, "r2scan_gap_at_one_k_point_ev": 1.413, "largest_force_left_ev_angstrom": 0.16, "structure_from_learned_potential": {"lattice_angstrom": [[9.228, 5.328, 0.0], [-9.228, 5.328, 0.0], [0.0, 0.0, 45.148]], "sites_fractional": [["Si", 0.9967, 0.4986, 0.6095], ["Si", 0.1679, 0.8367, 0.6003], ["Si", 0.0045, 0.0014, 0.6086], ["Si", 0.1641, 0.3374, 0.6075], ["Si", 0.3402, 0.6708, 0.6074], ["Si", 0.3352, 0.1753, 0.6051], ["Si", 0.5003, 0.4962, 0.6067], ["Si", 0.6644, 0.838, 0.6087], ["Si", 0.5009, 0.0047, 0.6031], ["Si", 0.6644, 0.3347, 0.607], ["Si", 0.8346, 0.6666, 0.6083], ["Si", 0.8317, 0.1681, 0.607], ["C", 0.1685, 0.6676, 0.5951], ["C", 0.3317, 0.0047, 0.5917], ["C", 0.1654, 0.1695, 0.5936], ["C", 0.3347, 0.5023, 0.5934], ["C", 0.5004, 0.8358, 0.5921], ["C", 0.5016, 0.3347, 0.591], ["C", 0.667, 0.6694, 0.595], ["C", 0.8356, 0.9997, 0.5947], ["C", 0.6673, 0.1705, 0.592], ["C", 0.8332, 0.5002, 0.5938], ["C", 0.0003, 0.8348, 0.5929], ["C", 0.9991, 0.3364, 0.593], ["Si", 0.1666, 0.6658, 0.5512], ["Si", 0.333, 0.0012, 0.5498], ["Si", 0.1658, 0.1675, 0.5514], ["Si", 0.3337, 0.5004, 0.5515], ["Si", 0.5006, 0.8331, 0.5507], ["Si", 0.5006, 0.3339, 0.5503], ["Si", 0.6665, 0.6671, 0.5521], ["Si", 0.8339, 0.9997, 0.552], ["Si", 0.6676, 0.1682, 0.5507], ["Si", 0.8328, 0.4992, 0.5518], ["Si", 0.9994, 0.8337, 0.5506], ["Si", 0.9994, 0.3339, 0.5516], ["C", 0.1667, 0.5, 0.5374], ["C", 0.3333, 0.8333, 0.5374], ["C", 0.1667, 1.0, 0.5374], ["C", 0.3333, 0.3333, 0.5374], ["C", 0.5, 0.6667, 0.5374], ["C", 0.5, 0.1667, 0.5374], ["C", 0.6667, 0.5, 0.5374], ["C", 0.8333, 0.8333, 0.5374], ["C", 0.6667, 1.0, 0.5374], ["C", 0.8333, 0.3333, 0.5374], ["C", 0.0, 0.6667, 0.5374], ["C", 0.0, 0.1667, 0.5374], ["Si", 0.1667, 0.5, 0.4954], ["Si", 0.3333, 0.8333, 0.4954], ["Si", 0.1667, 1.0, 0.4954], ["Si", 0.3333, 0.3333, 0.4954], ["Si", 0.5, 0.6667, 0.4954], ["Si", 0.5, 0.1667, 0.4954], ["Si", 0.6667, 0.5, 0.4954], ["Si", 0.8333, 0.8333, 0.4954], ["Si", 0.6667, 1.0, 0.4954], ["Si", 0.8333, 0.3333, 0.4954], ["Si", 0.0, 0.6667, 0.4954], ["Si", 0.0, 0.1667, 0.4954], ["C", 0.1667, 0.6667, 0.4815], ["C", 0.3333, 0.0, 0.4815], ["C", 0.1667, 0.1667, 0.4815], ["C", 0.3333, 0.5, 0.4815], ["C", 0.5, 0.8333, 0.4815], ["C", 0.5, 0.3333, 0.4815], ["C", 0.6667, 0.6667, 0.4815], ["C", 0.8333, 0.0, 0.4815], ["C", 0.6667, 0.1667, 0.4815], ["C", 0.8333, 0.5, 0.4815], ["C", 0.0, 0.8333, 0.4815], ["C", 0.0, 0.3333, 0.4815], ["Si", 0.1667, 0.6667, 0.4397], ["Si", 0.3333, 0.0, 0.4397], ["Si", 0.1667, 0.1667, 0.4397], ["Si", 0.3333, 0.5, 0.4397], ["Si", 0.5, 0.8333, 0.4397], ["Si", 0.5, 0.3333, 0.4397], ["Si", 0.6667, 0.6667, 0.4397], ["Si", 0.8333, 0.0, 0.4397], ["Si", 0.6667, 0.1667, 0.4397], ["Si", 0.8333, 0.5, 0.4397], ["Si", 0.0, 0.8333, 0.4397], ["Si", 0.0, 0.3333, 0.4397], ["C", 1.0, 0.5, 0.4259], ["C", 0.1667, 0.8333, 0.4259], ["C", 0.0, 0.0, 0.4259], ["C", 0.1667, 0.3333, 0.4259], ["C", 0.3333, 0.6667, 0.4259], ["C", 0.3333, 0.1667, 0.4259], ["C", 0.5, 0.5, 0.4259], ["C", 0.6667, 0.8333, 0.4259], ["C", 0.5, 1.0, 0.4259], ["C", 0.6667, 0.3333, 0.4259], ["C", 0.8333, 0.6667, 0.4259], ["C", 0.8333, 0.1667, 0.4259], ["Si", 1.0, 0.5, 0.3839], ["Si", 0.1667, 0.8333, 0.3839], ["Si", 0.0, 0.0, 0.3839], ["Si", 0.1667, 0.3333, 0.3839], ["Si", 0.3333, 0.6667, 0.3839], ["Si", 0.3333, 0.1667, 0.3839], ["Si", 0.5, 0.5, 0.3839], ["Si", 0.6667, 0.8333, 0.3839], ["Si", 0.5, 1.0, 0.3839], ["Si", 0.6667, 0.3333, 0.3839], ["Si", 0.8333, 0.6667, 0.3839], ["Si", 0.8333, 0.1667, 0.3839], ["C", 0.1667, 0.6667, 0.3699], ["C", 0.3333, 0.0, 0.3699], ["C", 0.1667, 0.1667, 0.3699], ["C", 0.3333, 0.5, 0.3699], ["C", 0.5, 0.8333, 0.3699], ["C", 0.5, 0.3333, 0.3699], ["C", 0.6667, 0.6667, 0.3699], ["C", 0.8333, 0.0, 0.3699], ["C", 0.6667, 0.1667, 0.3699], ["C", 0.8333, 0.5, 0.3699], ["C", 0.0, 0.8333, 0.3699], ["C", 0.0, 0.3333, 0.3699], ["H", 0.1667, 0.6667, 0.3462], ["H", 0.3333, 0.0, 0.3462], ["H", 0.1667, 0.1667, 0.3462], ["H", 0.3333, 0.5, 0.3462], ["H", 0.5, 0.8333, 0.3462], ["H", 0.5, 0.3333, 0.3462], ["H", 0.6667, 0.6667, 0.3462], ["H", 0.8333, 0.0, 0.3462], ["H", 0.6667, 0.1667, 0.3462], ["H", 0.8333, 0.5, 0.3462], ["H", 0.0, 0.8333, 0.3462], ["H", 0.0, 0.3333, 0.3462], ["Si", 0.9971, 0.4983, 0.9994], ["Si", 0.1647, 0.8343, 0.001], ["Si", 0.9979, 0.0024, 0.998], ["Si", 0.1724, 0.3365, 0.0006], ["Si", 0.3321, 0.6656, 0.0007], ["Si", 0.3294, 0.1649, 0.0013], ["Si", 0.5018, 0.5032, 0.0013], ["Si", 0.6655, 0.835, 0.9989], ["Si", 0.4964, 0.0009, 0.0008], ["Si", 0.6636, 0.3342, 0.9984], ["Si", 0.8342, 0.6734, 0.9999], ["Si", 0.8386, 0.1706, 0.9986], ["C", 0.1636, 0.6653, 0.0129], ["C", 0.3312, 0.9995, 0.0155], ["C", 0.1651, 0.1678, 0.0139], ["C", 0.335, 0.5025, 0.0154], ["C", 0.497, 0.834, 0.0134], ["C", 0.4987, 0.3332, 0.0136], ["C", 0.6668, 0.6692, 0.0143], ["C", 0.8326, 0.0033, 0.0133], ["C", 0.6684, 0.1683, 0.0121], ["C", 0.8321, 0.5008, 0.0128], ["C", 0.001, 0.8374, 0.0139], ["C", 0.0025, 0.3355, 0.0132], ["Si", 0.1658, 0.6661, 0.0557], ["Si", 0.3327, 0.9998, 0.0565], ["Si", 0.166, 0.1666, 0.0557], ["Si", 0.3338, 0.5005, 0.0564], ["Si", 0.4996, 0.8334, 0.0556], ["Si", 0.5, 0.3334, 0.0557], ["Si", 0.6669, 0.6674, 0.0558], ["Si", 0.8333, 0.0009, 0.0552], ["Si", 0.6674, 0.1669, 0.0551], ["Si", 0.833, 0.5, 0.0552], ["Si", 0.0002, 0.8345, 0.0556], ["Si", 0.0002, 0.3333, 0.0556], ["C", 0.1667, 0.5, 0.0696], ["C", 0.3333, 0.8333, 0.0696], ["C", 0.1667, 1.0, 0.0696], ["C", 0.3333, 0.3333, 0.0696], ["C", 0.5, 0.6667, 0.0696], ["C", 0.5, 0.1667, 0.0696], ["C", 0.6667, 0.5, 0.0696], ["C", 0.8333, 0.8333, 0.0696], ["C", 0.6667, 1.0, 0.0696], ["C", 0.8333, 0.3333, 0.0696], ["C", 0.0, 0.6667, 0.0696], ["C", 0.0, 0.1667, 0.0696], ["Si", 0.1667, 0.5, 0.1115], ["Si", 0.3333, 0.8333, 0.1115], ["Si", 0.1667, 1.0, 0.1115], ["Si", 0.3333, 0.3333, 0.1115], ["Si", 0.5, 0.6667, 0.1115], ["Si", 0.5, 0.1667, 0.1115], ["Si", 0.6667, 0.5, 0.1115], ["Si", 0.8333, 0.8333, 0.1115], ["Si", 0.6667, 1.0, 0.1115], ["Si", 0.8333, 0.3333, 0.1115], ["Si", 0.0, 0.6667, 0.1115], ["Si", 0.0, 0.1667, 0.1115], ["C", 0.1667, 0.6667, 0.1255], ["C", 0.3333, 0.0, 0.1255], ["C", 0.1667, 0.1667, 0.1255], ["C", 0.3333, 0.5, 0.1255], ["C", 0.5, 0.8333, 0.1255], ["C", 0.5, 0.3333, 0.1255], ["C", 0.6667, 0.6667, 0.1255], ["C", 0.8333, 0.0, 0.1255], ["C", 0.6667, 0.1667, 0.1255], ["C", 0.8333, 0.5, 0.1255], ["C", 0.0, 0.8333, 0.1255], ["C", 0.0, 0.3333, 0.1255], ["Si", 0.1667, 0.6667, 0.1673], ["Si", 0.3333, 0.0, 0.1673], ["Si", 0.1667, 0.1667, 0.1673], ["Si", 0.3333, 0.5, 0.1673], ["Si", 0.5, 0.8333, 0.1673], ["Si", 0.5, 0.3333, 0.1673], ["Si", 0.6667, 0.6667, 0.1673], ["Si", 0.8333, 0.0, 0.1673], ["Si", 0.6667, 0.1667, 0.1673], ["Si", 0.8333, 0.5, 0.1673], ["Si", 0.0, 0.8333, 0.1673], ["Si", 0.0, 0.3333, 0.1673], ["C", 1.0, 0.5, 0.1811], ["C", 0.1667, 0.8333, 0.1811], ["C", 0.0, 0.0, 0.1811], ["C", 0.1667, 0.3333, 0.1811], ["C", 0.3333, 0.6667, 0.1811], ["C", 0.3333, 0.1667, 0.1811], ["C", 0.5, 0.5, 0.1811], ["C", 0.6667, 0.8333, 0.1811], ["C", 0.5, 1.0, 0.1811], ["C", 0.6667, 0.3333, 0.1811], ["C", 0.8333, 0.6667, 0.1811], ["C", 0.8333, 0.1667, 0.1811], ["Si", 1.0, 0.5, 0.2231], ["Si", 0.1667, 0.8333, 0.2231], ["Si", 0.0, 0.0, 0.2231], ["Si", 0.1667, 0.3333, 0.2231], ["Si", 0.3333, 0.6667, 0.2231], ["Si", 0.3333, 0.1667, 0.2231], ["Si", 0.5, 0.5, 0.2231], ["Si", 0.6667, 0.8333, 0.2231], ["Si", 0.5, 1.0, 0.2231], ["Si", 0.6667, 0.3333, 0.2231], ["Si", 0.8333, 0.6667, 0.2231], ["Si", 0.8333, 0.1667, 0.2231], ["C", 0.1667, 0.6667, 0.237], ["C", 0.3333, 0.0, 0.237], ["C", 0.1667, 0.1667, 0.237], ["C", 0.3333, 0.5, 0.237], ["C", 0.5, 0.8333, 0.237], ["C", 0.5, 0.3333, 0.237], ["C", 0.6667, 0.6667, 0.237], ["C", 0.8333, 0.0, 0.237], ["C", 0.6667, 0.1667, 0.237], ["C", 0.8333, 0.5, 0.237], ["C", 0.0, 0.8333, 0.237], ["C", 0.0, 0.3333, 0.237], ["H", 0.1667, 0.6667, 0.2607], ["H", 0.3333, 0.0, 0.2607], ["H", 0.1667, 0.1667, 0.2607], ["H", 0.3333, 0.5, 0.2607], ["H", 0.5, 0.8333, 0.2607], ["H", 0.5, 0.3333, 0.2607], ["H", 0.6667, 0.6667, 0.2607], ["H", 0.8333, 0.0, 0.2607], ["H", 0.6667, 0.1667, 0.2607], ["H", 0.8333, 0.5, 0.2607], ["H", 0.0, 0.8333, 0.2607], ["H", 0.0, 0.3333, 0.2607], ["O", 0.3233, 0.6396, 0.9639], ["O", 0.5767, 0.1649, 0.8175], ["Si", 0.6024, 0.467, 0.7182], ["O", 0.0878, 0.1458, 0.8475], ["Si", 0.1007, 0.8525, 0.7304], ["O", 0.1427, 0.8116, 0.8589], ["O", 0.659, 0.3346, 0.9623], ["O", 0.2671, 0.9309, 0.7226], ["O", 0.1843, 0.1253, 0.6924], ["O", 0.5881, 0.3872, 0.8429], ["O", 0.6682, 0.0275, 0.9155], ["Si", 0.7682, 0.3148, 0.729], ["O", 0.5614, 0.5485, 0.7433], ["O", 0.6513, 0.5254, 0.9031], ["Si", 0.9282, 0.031, 0.8602], ["O", 0.474, 0.1518, 0.6835], ["O", 0.4985, 0.6759, 0.6908], ["Si", 0.9862, 0.6905, 0.8733], ["O", 0.4902, 0.4622, 0.6421], ["Si", 0.2773, 0.781, 0.853], ["O", 0.9905, 0.0067, 0.963], ["O", 0.4532, 0.8912, 0.6855], ["Lu", 0.4771, 0.0773, 0.737], ["O", 0.2089, 0.6303, 0.8346], ["O", 0.1457, 0.1949, 0.7466], ["O", 0.3497, 0.1907, 0.6411], ["Si", 0.1142, 0.979, 0.673], ["O", 0.4263, 0.9018, 0.8361], ["O", 0.4402, 0.9691, 0.7766], ["Si", 0.6553, 0.6197, 0.7735], ["O", 0.6154, 0.3303, 0.7329], ["Lu", 0.5924, 0.9149, 0.8772], ["Si", 0.5074, 0.475, 0.8327], ["Lu", 0.8627, 0.3047, 0.8704], ["O", 0.9261, 0.0497, 0.7834], ["O", 0.9919, 0.4853, 0.9614], ["O", 0.9485, 0.9908, 0.8928], ["Si", 0.5226, 0.2144, 0.8467], ["O", 0.4862, 0.5027, 0.9648], ["Si", 0.239, 0.1926, 0.8319], ["O", 0.871, 0.4094, 0.7562], ["Si", 0.314, 0.9963, 0.9509], ["O", 0.6949, 0.1444, 0.731], ["O", 0.4697, 0.007, 0.9646], ["Si", 0.9296, 0.5744, 0.766], ["O", 0.0231, 0.6, 0.7955], ["O", 0.6043, 0.1872, 0.8744], ["O", 0.8632, 0.1965, 0.9607], ["Lu", 0.3435, 0.4777, 0.6744], ["O", 0.9988, 0.502, 0.6454], ["O", 0.8029, 0.3369, 0.9177], ["O", 0.0214, 0.8441, 0.697], ["Si", 0.3456, 0.4994, 0.9503], ["Si", 0.7843, 0.9301, 0.8011], ["Lu", 0.8206, 0.9551, 0.9316], ["O", 0.6621, 0.9755, 0.8068], ["O", 0.9408, 0.1238, 0.7016], ["Si", 0.1038, 0.1986, 0.7123], ["O", 0.2016, 0.1278, 0.7982], ["O", 0.1981, 0.3587, 0.9644], ["O", 0.488, 0.0091, 0.6381], ["Si", 0.5024, 0.787, 0.6675], ["O", 0.7982, 0.6037, 0.7725], ["O", 0.64, 0.8479, 0.6445], ["Si", 0.4935, 0.2977, 0.6618], ["O", 0.0458, 0.3846, 0.9118], ["Si", 0.9317, 0.3409, 0.9387], ["O", 0.0261, 0.9902, 0.6446], ["Si", 0.0808, 0.0741, 0.7723], ["O", 0.5712, 0.6161, 0.8536], ["O", 0.9408, 0.5434, 0.853], ["O", 0.8582, 0.6764, 0.6431], ["O", 0.746, 0.5757, 0.7023], ["Lu", 0.9628, 0.2943, 0.674], ["O", 0.661, 0.837, 0.964], ["O", 0.3387, 0.5274, 0.9165], ["O", 0.3523, 0.0174, 0.917], ["Lu", 0.5829, 0.1576, 0.9244], ["O", 0.3597, 0.6783, 0.6442], ["Lu", 0.7951, 0.5316, 0.9336], ["O", 0.8422, 0.9091, 0.8331], ["O", 0.3458, 0.1392, 0.8467], ["O", 0.9765, 0.3581, 0.8289], ["O", 0.8372, 0.6844, 0.9647], ["O", 0.5459, 0.5228, 0.7989], ["Si", 0.6843, 0.6579, 0.8818], ["O", 0.0082, 0.6465, 0.9065], ["O", 0.7074, 0.7868, 0.7802], ["O", 0.6713, 0.7884, 0.8967], ["Si", 0.5239, 0.0002, 0.8068], ["O", 0.3338, 0.3687, 0.8331], ["O", 0.4749, 0.3809, 0.6923], ["Si", 0.4023, 0.993, 0.6683], ["O", 0.6432, 0.3354, 0.6435], ["O", 0.0562, 0.9241, 0.757], ["Lu", 0.9212, 0.6057, 0.6797], ["O", 0.8574, 0.3891, 0.6989], ["O", 0.8214, 0.1673, 0.6419], ["Lu", 0.2069, 0.6246, 0.9189], ["O", 0.2279, 0.9242, 0.6601], ["O", 0.8138, 0.0933, 0.862], ["O", 0.3182, 0.1392, 0.9652], ["O", 0.1837, 0.8432, 0.9639], ["O", 0.0254, 0.6788, 0.738], ["O", 0.3453, 0.7672, 0.8842], ["Si", 0.0389, 0.5261, 0.8256], ["O", 0.1717, 0.3683, 0.7032], ["O", 0.161, 0.3477, 0.6432], ["O", 0.8527, 0.7185, 0.8701]]}, "structure_after_r2scan": {"lattice_angstrom": [[9.228, 5.328, 0.0], [-9.228, 5.328, 0.0], [0.0, 0.0, 45.148]], "sites_fractional": [["Si", 0.9966, 0.4961, 0.6097], ["Si", 0.1679, 0.8351, 0.6005], ["Si", 0.006, 0.9988, 0.6094], ["Si", 0.1638, 0.3353, 0.6081], ["Si", 0.3392, 0.6694, 0.607], ["Si", 0.3358, 0.1745, 0.6054], ["Si", 0.5004, 0.4955, 0.6069], ["Si", 0.6649, 0.8354, 0.6086], ["Si", 0.502, 0.0034, 0.6029], ["Si", 0.6654, 0.3352, 0.6068], ["Si", 0.837, 0.6661, 0.6083], ["Si", 0.8317, 0.1657, 0.6075], ["C", 0.168, 0.6661, 0.5951], ["C", 0.3325, 0.0035, 0.592], ["C", 0.1655, 0.1679, 0.594], ["C", 0.3343, 0.501, 0.5938], ["C", 0.501, 0.8346, 0.592], ["C", 0.5017, 0.3342, 0.5911], ["C", 0.6676, 0.6679, 0.5952], ["C", 0.8363, 0.9978, 0.5952], ["C", 0.6681, 0.1699, 0.5922], ["C", 0.8341, 0.4996, 0.5936], ["C", 0.0011, 0.8342, 0.5928], ["C", 0.9991, 0.334, 0.5933], ["Si", 0.1664, 0.6656, 0.5511], ["Si", 0.3329, 0.0011, 0.55], ["Si", 0.1656, 0.167, 0.5517], ["Si", 0.3337, 0.5, 0.5517], ["Si", 0.5008, 0.8328, 0.5508], ["Si", 0.5005, 0.3338, 0.5505], ["Si", 0.6667, 0.6667, 0.5523], ["Si", 0.8344, 0.9994, 0.5523], ["Si", 0.6679, 0.1682, 0.5509], ["Si", 0.833, 0.4989, 0.5518], ["Si", 0.9997, 0.8338, 0.5507], ["Si", 0.9993, 0.3333, 0.5518], ["C", 0.1667, 0.5, 0.5374], ["C", 0.3333, 0.8333, 0.5374], ["C", 0.1667, 1.0, 0.5374], ["C", 0.3333, 0.3333, 0.5374], ["C", 0.5, 0.6667, 0.5374], ["C", 0.5, 0.1667, 0.5374], ["C", 0.6667, 0.5, 0.5374], ["C", 0.8333, 0.8333, 0.5374], ["C", 0.6667, 1.0, 0.5374], ["C", 0.8333, 0.3333, 0.5374], ["C", 0.0, 0.6667, 0.5374], ["C", 0.0, 0.1667, 0.5374], ["Si", 0.1667, 0.5, 0.4954], ["Si", 0.3333, 0.8333, 0.4954], ["Si", 0.1667, 1.0, 0.4954], ["Si", 0.3333, 0.3333, 0.4954], ["Si", 0.5, 0.6667, 0.4954], ["Si", 0.5, 0.1667, 0.4954], ["Si", 0.6667, 0.5, 0.4954], ["Si", 0.8333, 0.8333, 0.4954], ["Si", 0.6667, 1.0, 0.4954], ["Si", 0.8333, 0.3333, 0.4954], ["Si", 0.0, 0.6667, 0.4954], ["Si", 0.0, 0.1667, 0.4954], ["C", 0.1667, 0.6667, 0.4815], ["C", 0.3333, 0.0, 0.4815], ["C", 0.1667, 0.1667, 0.4815], ["C", 0.3333, 0.5, 0.4815], ["C", 0.5, 0.8333, 0.4815], ["C", 0.5, 0.3333, 0.4815], ["C", 0.6667, 0.6667, 0.4815], ["C", 0.8333, 0.0, 0.4815], ["C", 0.6667, 0.1667, 0.4815], ["C", 0.8333, 0.5, 0.4815], ["C", 0.0, 0.8333, 0.4815], ["C", 0.0, 0.3333, 0.4815], ["Si", 0.1667, 0.6667, 0.4397], ["Si", 0.3333, 0.0, 0.4397], ["Si", 0.1667, 0.1667, 0.4397], ["Si", 0.3333, 0.5, 0.4397], ["Si", 0.5, 0.8333, 0.4397], ["Si", 0.5, 0.3333, 0.4397], ["Si", 0.6667, 0.6667, 0.4397], ["Si", 0.8333, 0.0, 0.4397], ["Si", 0.6667, 0.1667, 0.4397], ["Si", 0.8333, 0.5, 0.4397], ["Si", 0.0, 0.8333, 0.4397], ["Si", 0.0, 0.3333, 0.4397], ["C", 1.0, 0.5, 0.4259], ["C", 0.1667, 0.8333, 0.4259], ["C", 0.0, 0.0, 0.4259], ["C", 0.1667, 0.3333, 0.4259], ["C", 0.3333, 0.6667, 0.4259], ["C", 0.3333, 0.1667, 0.4259], ["C", 0.5, 0.5, 0.4259], ["C", 0.6667, 0.8333, 0.4259], ["C", 0.5, 1.0, 0.4259], ["C", 0.6667, 0.3333, 0.4259], ["C", 0.8333, 0.6667, 0.4259], ["C", 0.8333, 0.1667, 0.4259], ["Si", 1.0, 0.5, 0.3839], ["Si", 0.1667, 0.8333, 0.3839], ["Si", 0.0, 0.0, 0.3839], ["Si", 0.1667, 0.3333, 0.3839], ["Si", 0.3333, 0.6667, 0.3839], ["Si", 0.3333, 0.1667, 0.3839], ["Si", 0.5, 0.5, 0.3839], ["Si", 0.6667, 0.8333, 0.3839], ["Si", 0.5, 1.0, 0.3839], ["Si", 0.6667, 0.3333, 0.3839], ["Si", 0.8333, 0.6667, 0.3839], ["Si", 0.8333, 0.1667, 0.3839], ["C", 0.1667, 0.6667, 0.3699], ["C", 0.3333, 0.0, 0.3699], ["C", 0.1667, 0.1667, 0.3699], ["C", 0.3333, 0.5, 0.3699], ["C", 0.5, 0.8333, 0.3699], ["C", 0.5, 0.3333, 0.3699], ["C", 0.6667, 0.6667, 0.3699], ["C", 0.8333, 0.0, 0.3699], ["C", 0.6667, 0.1667, 0.3699], ["C", 0.8333, 0.5, 0.3699], ["C", 0.0, 0.8333, 0.3699], ["C", 0.0, 0.3333, 0.3699], ["H", 0.1667, 0.6667, 0.3462], ["H", 0.3333, 0.0, 0.3462], ["H", 0.1667, 0.1667, 0.3462], ["H", 0.3333, 0.5, 0.3462], ["H", 0.5, 0.8333, 0.3462], ["H", 0.5, 0.3333, 0.3462], ["H", 0.6667, 0.6667, 0.3462], ["H", 0.8333, 0.0, 0.3462], ["H", 0.6667, 0.1667, 0.3462], ["H", 0.8333, 0.5, 0.3462], ["H", 0.0, 0.8333, 0.3462], ["H", 0.0, 0.3333, 0.3462], ["Si", 0.9968, 0.4955, 0.9995], ["Si", 0.1649, 0.8327, 0.0006], ["Si", 0.9967, 0.0002, 0.9982], ["Si", 0.1714, 0.3335, 0.001], ["Si", 0.332, 0.6628, 0.0008], ["Si", 0.3287, 0.1628, 0.0013], ["Si", 0.5011, 0.5002, 0.0017], ["Si", 0.6647, 0.8315, 0.9992], ["Si", 0.4958, 0.9987, 0.0013], ["Si", 0.6631, 0.3308, 0.9985], ["Si", 0.833, 0.6702, 0.9993], ["Si", 0.8362, 0.1671, 0.9993], ["C", 0.1635, 0.6635, 0.0126], ["C", 0.3306, 0.9977, 0.0155], ["C", 0.1644, 0.1652, 0.014], ["C", 0.3345, 0.5002, 0.0156], ["C", 0.4967, 0.8319, 0.0134], ["C", 0.4983, 0.3308, 0.0136], ["C", 0.6666, 0.6664, 0.0144], ["C", 0.8313, 0.0003, 0.0136], ["C", 0.6672, 0.1657, 0.0127], ["C", 0.8319, 0.4987, 0.0126], ["C", 0.0002, 0.8346, 0.0135], ["C", 0.0017, 0.333, 0.0134], ["Si", 0.1656, 0.6659, 0.0555], ["Si", 0.3324, 0.9994, 0.0564], ["Si", 0.1658, 0.166, 0.0557], ["Si", 0.3338, 0.5001, 0.0565], ["Si", 0.4995, 0.8329, 0.0555], ["Si", 0.4999, 0.3328, 0.0556], ["Si", 0.6669, 0.6668, 0.0557], ["Si", 0.8329, 0.0002, 0.0552], ["Si", 0.667, 0.1663, 0.0552], ["Si", 0.8329, 0.4997, 0.055], ["Si", 0.0, 0.8339, 0.0553], ["Si", 0.0002, 0.333, 0.0556], ["C", 0.1667, 0.5, 0.0696], ["C", 0.3333, 0.8333, 0.0696], ["C", 0.1667, 1.0, 0.0696], ["C", 0.3333, 0.3333, 0.0696], ["C", 0.5, 0.6667, 0.0696], ["C", 0.5, 0.1667, 0.0696], ["C", 0.6667, 0.5, 0.0696], ["C", 0.8333, 0.8333, 0.0696], ["C", 0.6667, 1.0, 0.0696], ["C", 0.8333, 0.3333, 0.0696], ["C", 0.0, 0.6667, 0.0696], ["C", 0.0, 0.1667, 0.0696], ["Si", 0.1667, 0.5, 0.1115], ["Si", 0.3333, 0.8333, 0.1115], ["Si", 0.1667, 1.0, 0.1115], ["Si", 0.3333, 0.3333, 0.1115], ["Si", 0.5, 0.6667, 0.1115], ["Si", 0.5, 0.1667, 0.1115], ["Si", 0.6667, 0.5, 0.1115], ["Si", 0.8333, 0.8333, 0.1115], ["Si", 0.6667, 1.0, 0.1115], ["Si", 0.8333, 0.3333, 0.1115], ["Si", 0.0, 0.6667, 0.1115], ["Si", 0.0, 0.1667, 0.1115], ["C", 0.1667, 0.6667, 0.1255], ["C", 0.3333, 0.0, 0.1255], ["C", 0.1667, 0.1667, 0.1255], ["C", 0.3333, 0.5, 0.1255], ["C", 0.5, 0.8333, 0.1255], ["C", 0.5, 0.3333, 0.1255], ["C", 0.6667, 0.6667, 0.1255], ["C", 0.8333, 0.0, 0.1255], ["C", 0.6667, 0.1667, 0.1255], ["C", 0.8333, 0.5, 0.1255], ["C", 0.0, 0.8333, 0.1255], ["C", 0.0, 0.3333, 0.1255], ["Si", 0.1667, 0.6667, 0.1673], ["Si", 0.3333, 0.0, 0.1673], ["Si", 0.1667, 0.1667, 0.1673], ["Si", 0.3333, 0.5, 0.1673], ["Si", 0.5, 0.8333, 0.1673], ["Si", 0.5, 0.3333, 0.1673], ["Si", 0.6667, 0.6667, 0.1673], ["Si", 0.8333, 0.0, 0.1673], ["Si", 0.6667, 0.1667, 0.1673], ["Si", 0.8333, 0.5, 0.1673], ["Si", 0.0, 0.8333, 0.1673], ["Si", 0.0, 0.3333, 0.1673], ["C", 1.0, 0.5, 0.1811], ["C", 0.1667, 0.8333, 0.1811], ["C", 0.0, 0.0, 0.1811], ["C", 0.1667, 0.3333, 0.1811], ["C", 0.3333, 0.6667, 0.1811], ["C", 0.3333, 0.1667, 0.1811], ["C", 0.5, 0.5, 0.1811], ["C", 0.6667, 0.8333, 0.1811], ["C", 0.5, 1.0, 0.1811], ["C", 0.6667, 0.3333, 0.1811], ["C", 0.8333, 0.6667, 0.1811], ["C", 0.8333, 0.1667, 0.1811], ["Si", 1.0, 0.5, 0.2231], ["Si", 0.1667, 0.8333, 0.2231], ["Si", 0.0, 0.0, 0.2231], ["Si", 0.1667, 0.3333, 0.2231], ["Si", 0.3333, 0.6667, 0.2231], ["Si", 0.3333, 0.1667, 0.2231], ["Si", 0.5, 0.5, 0.2231], ["Si", 0.6667, 0.8333, 0.2231], ["Si", 0.5, 1.0, 0.2231], ["Si", 0.6667, 0.3333, 0.2231], ["Si", 0.8333, 0.6667, 0.2231], ["Si", 0.8333, 0.1667, 0.2231], ["C", 0.1667, 0.6667, 0.237], ["C", 0.3333, 0.0, 0.237], ["C", 0.1667, 0.1667, 0.237], ["C", 0.3333, 0.5, 0.237], ["C", 0.5, 0.8333, 0.237], ["C", 0.5, 0.3333, 0.237], ["C", 0.6667, 0.6667, 0.237], ["C", 0.8333, 0.0, 0.237], ["C", 0.6667, 0.1667, 0.237], ["C", 0.8333, 0.5, 0.237], ["C", 0.0, 0.8333, 0.237], ["C", 0.0, 0.3333, 0.237], ["H", 0.1667, 0.6667, 0.2607], ["H", 0.3333, 0.0, 0.2607], ["H", 0.1667, 0.1667, 0.2607], ["H", 0.3333, 0.5, 0.2607], ["H", 0.5, 0.8333, 0.2607], ["H", 0.5, 0.3333, 0.2607], ["H", 0.6667, 0.6667, 0.2607], ["H", 0.8333, 0.0, 0.2607], ["H", 0.6667, 0.1667, 0.2607], ["H", 0.8333, 0.5, 0.2607], ["H", 0.0, 0.8333, 0.2607], ["H", 0.0, 0.3333, 0.2607], ["O", 0.3236, 0.6334, 0.9641], ["O", 0.5724, 0.1142, 0.8117], ["Si", 0.6048, 0.4699, 0.7177], ["O", 0.1126, 0.1014, 0.8546], ["Si", 0.1046, 0.831, 0.7321], ["O", 0.134, 0.7773, 0.8572], ["O", 0.662, 0.3272, 0.9624], ["O", 0.2755, 0.9069, 0.7286], ["O", 0.1767, 0.1087, 0.6954], ["O", 0.5977, 0.3442, 0.8403], ["O", 0.6679, 0.0008, 0.9159], ["Si", 0.7476, 0.2977, 0.7292], ["O", 0.5757, 0.5577, 0.7436], ["O", 0.6344, 0.498, 0.9049], ["Si", 0.9522, 0.9848, 0.8664], ["O", 0.4862, 0.1618, 0.6822], ["O", 0.4844, 0.6778, 0.6926], ["Si", 0.9805, 0.6546, 0.8726], ["O", 0.4894, 0.4635, 0.6427], ["Si", 0.2725, 0.7507, 0.8535], ["O", 0.9868, 0.0041, 0.9632], ["O", 0.4598, 0.8957, 0.6848], ["Lu", 0.4826, 0.9353, 0.7346], ["O", 0.2111, 0.5977, 0.8362], ["O", 0.1286, 0.1747, 0.7495], ["O", 0.352, 0.1927, 0.6415], ["Si", 0.1151, 0.9689, 0.6743], ["O", 0.4193, 0.8674, 0.836], ["O", 0.4768, 0.8727, 0.7775], ["Si", 0.6598, 0.5951, 0.7754], ["O", 0.6237, 0.3438, 0.7329], ["Lu", 0.599, 0.8994, 0.8757], ["Si", 0.5114, 0.4292, 0.8311], ["Lu", 0.8825, 0.2712, 0.8727], ["O", 0.9184, 0.0172, 0.7869], ["O", 0.991, 0.4788, 0.9612], ["O", 0.962, 0.9178, 0.8969], ["Si", 0.5354, 0.1715, 0.8426], ["O", 0.4859, 0.4972, 0.9652], ["Si", 0.2468, 0.1477, 0.8333], ["O", 0.8639, 0.3814, 0.7559], ["Si", 0.316, 0.9973, 0.9504], ["O", 0.6697, 0.1265, 0.7317], ["O", 0.4703, 0.0049, 0.9649], ["Si", 0.93, 0.5456, 0.7668], ["O", 0.0232, 0.5618, 0.7962], ["O", 0.6205, 0.1412, 0.8695], ["O", 0.8552, 0.1907, 0.9617], ["Lu", 0.3378, 0.4711, 0.6753], ["O", 0.9978, 0.494, 0.6457], ["O", 0.803, 0.323, 0.917], ["O", 0.0339, 0.8277, 0.6978], ["Si", 0.3452, 0.4912, 0.9506], ["Si", 0.7947, 0.8955, 0.8081], ["Lu", 0.8177, 0.9203, 0.931], ["O", 0.6733, 0.9361, 0.8207], ["O", 0.9346, 0.1149, 0.7032], ["Si", 0.0966, 0.1844, 0.7148], ["O", 0.1909, 0.0864, 0.7998], ["O", 0.1975, 0.3532, 0.9649], ["O", 0.4926, 0.0044, 0.6381], ["Si", 0.499, 0.7822, 0.6664], ["O", 0.8071, 0.5869, 0.7739], ["O", 0.6388, 0.8387, 0.6448], ["Si", 0.4968, 0.3028, 0.6618], ["O", 0.0456, 0.3658, 0.9132], ["Si", 0.9302, 0.3312, 0.9394], ["O", 0.0308, 0.9849, 0.6456], ["Si", 0.0729, 0.0473, 0.7739], ["O", 0.567, 0.5703, 0.8516], ["O", 0.9469, 0.5051, 0.8544], ["O", 0.8671, 0.6782, 0.6429], ["O", 0.7388, 0.5778, 0.6987], ["Lu", 0.9599, 0.2852, 0.6749], ["O", 0.6594, 0.8273, 0.9642], ["O", 0.3373, 0.5177, 0.9168], ["O", 0.3605, 0.0194, 0.9168], ["Lu", 0.5907, 0.1368, 0.925], ["O", 0.3568, 0.6773, 0.6441], ["Lu", 0.792, 0.5179, 0.9334], ["O", 0.8703, 0.8778, 0.8372], ["O", 0.3592, 0.0947, 0.8446], ["O", 0.9858, 0.3223, 0.8301], ["O", 0.8338, 0.6767, 0.9637], ["O", 0.5445, 0.4742, 0.797], ["Si", 0.6733, 0.6207, 0.8806], ["O", 0.0071, 0.626, 0.9067], ["O", 0.7035, 0.7536, 0.7877], ["O", 0.669, 0.7609, 0.893], ["Si", 0.5331, 0.9467, 0.8084], ["O", 0.3392, 0.3228, 0.8334], ["O", 0.4714, 0.3807, 0.6926], ["Si", 0.4129, 0.0047, 0.6678], ["O", 0.6472, 0.343, 0.6431], ["O", 0.0485, 0.9022, 0.7563], ["Lu", 0.9133, 0.5905, 0.6794], ["O", 0.8429, 0.3698, 0.6989], ["O", 0.8205, 0.1606, 0.6424], ["Lu", 0.2055, 0.6137, 0.9202], ["O", 0.2379, 0.928, 0.6615], ["O", 0.8527, 0.0618, 0.8712], ["O", 0.3173, 0.137, 0.9652], ["O", 0.1865, 0.8436, 0.9635], ["O", 0.0277, 0.656, 0.7393], ["O", 0.3431, 0.7523, 0.8853], ["Si", 0.0426, 0.4898, 0.8264], ["O", 0.1704, 0.3546, 0.705], ["O", 0.1597, 0.3435, 0.6439], ["O", 0.8354, 0.6604, 0.8684]]}, "definitions": "The barrier for holes is the channel's valence edge less the insulator's, and that for electrons is the insulator's conduction edge less the channel's. By our own rule, the glass's valence edge passes over one filled level for every 20 anions, which in oxides usually puts it 0.2 to 0.7 eV under the highest, and with nitrogen can put it further. Its conduction edge passes over up to as many empty levels that are spread over fewer than ten atoms.", "run_times": ["r²SCAN and HSE06 on the channel's crystal (8 atoms): 8 s on 16 vCPUs (Intel Xeon).", "melt, quench and vibrations of the glass with PET-MAD, 6 runs (114 atoms): 1,814 to 2,369 s each on 4 vCPUs (AMD EPYC).", "r²SCAN relaxation of the glass in the DFT code, 6 runs (114 atoms): 344 to 899 s each on 16 vCPUs (Intel Xeon).", "levels of the glass in the DFT code, once with HSE06 and twice with dielectric-dependent PBE0, 6 runs (114 atoms): 477 to 920 s each on 16 vCPUs (Intel Xeon).", "melt and quench of the insulator on the channel with PET-MAD, 10 runs (277 atoms): 853 to 2,072 s each on 16 vCPUs (AMD EPYC, Intel Xeon).", "r²SCAN relaxation of the stack in the DFT code, 10 runs (373 atoms): 200 to 571 s each on 16 vCPUs (Intel Xeon)."]}